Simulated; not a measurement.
{"formula": "CaSnO3", "space_group": "C2/c", "property": "Mössbauer parameters", "of": {"nucleus": "119Sn"}, "method": {"name": "r²SCAN", "program": "dft", "known_error": "In our tests its isomer shifts missed 27 measured ones by 0.12 mm/s on average, and its splittings were typically a quarter off, and too large for tin(II)."}, "notes": ["The parameters are for atoms at rest. Velocities are for the γ ray of 23.87 keV. The splitting has the sign of eQVzz, for the excited level's tabulated quadrupole moment Q of −132 mb (Stone, IAEA, INDC(NDS)-0833, 2021). A site's number counts its element's sites in the structure's order.", "The isomer shift is against CaSnO₃ or SnO₂, from the density at the nucleus by a straight line that is fitted to the measured shifts of 27 sites. How well it ranks similar crystals hasn't been tested.", "Spin–orbit coupling is left out, which can move the gradients at and beside Sn. In our tests it moved some heavy elements' by next to nothing, and Bi's in Bi₂Se₃ by over half.", "The remaining notes are on the crystal's structure and ground state.", "The gap in r²SCAN is typically 20 to 30% too narrow, by our tests."], "structure": {"cell": {"a": 9.719, "b": 5.644, "c": 9.68, "beta": 109.43}, "sites": [["Ca", "8f", 0.1362, 0.2247, 0.6353], ["Sn", "4c", 0.25, 0.25, 0], ["Sn", "4e", 0, 0.2599, 0.25], ["O", "8f", 0.0708, 0.2406, 0.0707], ["O", "8f", 0.1523, 0.4841, 0.8368], ["O", "8f", 0.1596, 0.0164, 0.3521]], "relaxed_in": "r²SCAN", "starting_structure": "a calculated one from the Alexandria database"}, "values": {"sites": {"Sn1": {"isomer_shift_mm_per_s": 0.04, "quadrupole_splitting_mm_per_s": 0.24, "Vzz_1e21_V_per_m2": -2.86, "asymmetry": 0.32, "Vzz_axis": "at 16° to its shortest bond (to O)"}, "Sn2": {"isomer_shift_mm_per_s": 0.04, "quadrupole_splitting_mm_per_s": 0.14, "Vzz_1e21_V_per_m2": -1.71, "asymmetry": 0.31, "Vzz_axis": "at 47° to its shortest bond (to O)"}}, "mean_isomer_shift_mm_per_s": 0.04}, "ground_state": {"method": "r²SCAN", "program": "dft", "energy_above_hull_meV_per_atom": 30, "magnetic_order": "none"}, "notes_on_the_results": {"notes": ["By Löwdin's projections, Sn1's valence shell holds 0.78 s and 1.52 p electrons, of which the p orbital along the axis of Vzz holds 0.51 electrons, and the two across it 0.51 each on average; Sn2's valence shell holds 0.78 s and 1.52 p electrons, of which the p orbital along the axis of Vzz holds 0.51 electrons, and the two across it 0.51 each on average. These counts move charge from anions to cations, so they compare only between sites with like neighbours, and to about 0.03 electron. In our tests an imbalance of under 0.2 electron followed the gradient poorly. In a few test crystals an s electron was worth about +3.6 mm/s of shift, and a p electron −0.4.", "The remaining notes are on the crystal's structure and ground state.", "The crystal lies 30 meV per atom above another structure of this formula, a measured one (COD 9015404) in space group Pnma."]}, "run_times": {"this_property": ["r²SCAN single point with electric field gradients (20 atoms, 192 k-points): 9 s on 16 vCPUs (AMD EPYC).", "r²SCAN single point (20 atoms, 192 k-points): 12 s on 16 vCPUs (AMD EPYC).", "Together these used 5.6 vCPU-minutes."]}}